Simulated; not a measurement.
{"formula": "HgInAsSe", "space_group": "R3m", "property": "electronic permittivity and Born charges", "method": {"name": "HSE06 perturbation theory, with the ions held, on the structure from r²SCAN+rVV10", "program": "dft", "known_error": "In our tests of HSE06 on 19 crystals without moments, the electronic permittivity was typically 2% from the measured one, and at worst 35% too low."}, "notes": ["HSE06, or a U, can also open a gap in a crystal that is really a metal, and an insulator's response then doesn't apply to it.", "The structure's stability wasn't tested in HSE06.", "The remaining notes are on the crystal's structure and ground state.", "The ground state's two gaps alone don't show whether spin–orbit coupling has inverted the bands."], "caution": "Some of these results are doubtful; see the notes after them.", "structure": {"cell": {"a": 4.311, "c": 21.274}, "sites": [["Hg", "3a", 0, 0, 0], ["In", "3a", 0, 0, 0.4926], ["As", "3a", 0, 0, 0.1207], ["Se", "3a", 0, 0, 0.6159]], "relaxed_in": "r²SCAN+rVV10", "starting_structure": "a calculated one, made by putting other elements into a structure from the Materials Project or the Crystallography Open Database and relaxing it with the learned potential PET-OMat"}, "values": {"electronic_permittivity": null, "refractive_index": null, "principal_refractive_indices": null, "birefringence": null, "reflectance_below_the_gap": null, "electronic_polarisability_Å3_per_formula_unit": null, "electronic_permittivity_tensor": null, "born_charges_e": null}, "ground_state": {"method": "r²SCAN+rVV10", "program": "dft", "energy_above_hull_meV_per_atom": 24, "magnetic_order": "none"}, "notes_on_the_results": {"notes": ["The numbers that follow are only as calculated, and are too unsure to count as results. In HSE06 the least direct gap is under our limit of 0.3 eV, below which the response to a field may not be converged.", "Electronic permittivity ε∞, with the ions held: 11.94 in the plane of a and b and 11.69 along c, with a mean of 11.86. Well below the gap and above the vibrations, the mean gives a refractive index of 3.443, and the birefringence is 0.036, with the lower index for a field along c.", "Born charges in e, as means over directions: Hg +2.70, In +2.77, As −2.37 (principal values −2.61, −2.61 and −1.90), Se −3.10 (principal values −3.66, −2.82 and −2.82).", "The crystal has no gap in r²SCAN+rVV10, and a separate run found one of 0.20 eV in HSE06. Band gap in HSE06, with spin–orbit coupling: 0.08 eV, against 0.20 eV without it.", "Where the gap without exact exchange is narrow or closed, as it is here, HSE06's electronic permittivity can be far off.", "The remaining notes are on the crystal's structure and ground state.", "The ground state's bands, in r²SCAN+rVV10, touch or overlap only slightly, and that functional can close a real gap."]}, "run_times": {"this_property": ["HSE06 single point (4 atoms, 64 k-points): 12 s on 16 vCPUs (AMD EPYC).", "HSE06 DFPT permittivity and Born charges with their ground state (4 atoms, 64 k-points): 4.7 min on 16 vCPUs (AMD EPYC).", "HSE06 DFPT permittivity and Born charges with their ground state (4 atoms, 256 k-points, 864-point non-uniform k-mesh for the field's response in a reduced basis, 3×3×3 k-mesh for the exact exchange in that response): 8.7 min on 32 vCPUs (AMD EPYC).", "Together these used 5.9 vCPU-hours."]}}